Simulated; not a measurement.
{"formula": "KAg2YBr6", "space_group": "R3", "property": "refractive index and optical absorption", "method": {"name": "r²SCAN+rVV10 by independent particles, moved to HSE06's gap, without excitons, local fields, phonons or spin–orbit coupling", "program": "dft", "known_error": "In our tests on 54 crystals with direct gaps over 1.2 eV, it missed the refractive index measured below the gap by 3% on average, while Abbe numbers were about a quarter too high, and absorption near the edge was often only half the measured."}, "notes": ["The onsets share the error of HSE06's gap. In our tests on 80 compounds of Cu or Ag, HSE06 missed the measured gap by 0.35 eV on average, and was usually too narrow.", "Coordinates of k are in the reciprocal axes of the conventional cell.", "The remaining notes are on the crystal's structure and ground state.", "r²SCAN+rVV10 puts Cu's and Ag's filled d levels too high, so such a compound's gap is typically 1 to 2 eV too narrow, and can close."], "values": {"refractive_index_at_long_wavelengths": 1.91, "electronic_permittivity": 3.66, "refractive_index_at_589_nm": 1.97, "birefringence_at_long_wavelengths": 0.007, "birefringence_at_589_nm": 0.009, "abbe_number": 23, "onset_of_direct_absorption_at_1_per_μm_eV": 4.21, "onset_above_band_gap_eV": 0.79, "onset_of_direct_absorption_at_10_per_μm_eV": 4.4, "direct_absorption_at_589_nm_per_μm": 0, "efficiency_of_an_ideal_solar_cell_0.5_μm_thick_by_direct_absorption_percent": 0.1}, "structure": {"cell": {"a": 7.262, "c": 20.064}, "sites": [["K", "3a", 0, 0, 0], ["Ag", "3a", 0, 0, 0.1858], ["Ag", "3a", 0, 0, 0.7022], ["Y", "3a", 0, 0, 0.5162], ["Br", "9b", 0.0033, 0.3307, 0.4424], ["Br", "9b", 0.0668, 0.7249, 0.2705]], "relaxed_in": "r²SCAN+rVV10", "starting_structure": "a calculated one from the Alexandria database"}, "ground_state": {"method": "r²SCAN+rVV10", "program": "dft", "energy_above_hull_meV_per_atom": 41, "magnetic_order": "none"}, "notes_on_the_results": {"notes": ["Every transition is moved up by 0.81 eV, which makes the least direct gap 3.45 eV, as in HSE06. The band gap in HSE06 is 3.42 eV, and without phonons nothing is absorbed between the two.", "The transition across r²SCAN+rVV10's least direct gap, at a point near k = (0, 0.01, 0.14), is weak: its Kane energy 2|p|²/m is 0.02 eV, as a mean over polarisations (0.02 across c and 0.00 along c). The first transition at that point whose mean Kane energy is 1 eV or more lies 1.22 eV higher.", "Direct absorption that is under 1 per μm, but can still matter in a thick piece, begins at the least direct gap of 3.45 eV.", "The polarisations' onsets lie close together: their spread, from where one reaches 1 per μm to where all do, is 0.02 eV.", "Up to 10 eV, the mean ε₂, smoothed by 0.1 eV, has peaks of 3.8 at 5.9 eV and 4.6 at 8.0 eV."]}, "run_times": {"this_property": ["HSE06 single point with band energies (10 atoms, 50 k-points, bands at 4 k-points): 44 s on 16 vCPUs (Intel Xeon).", "r²SCAN+rVV10 single point with independent-particle optics (10 atoms, 4×4×4 k-mesh, 109 bands, k·p interpolation between the k-points): 70 s on 4 vCPUs (Intel Xeon).", "r²SCAN+rVV10 single point with independent-particle optics (10 atoms, 4×4×4 k-mesh, 1 k-point for the optics, 28 empty bands): 67 s on 4 vCPUs (Intel Xeon).", "Together these used 21 vCPU-minutes."]}}